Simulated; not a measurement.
{"material": "PdCoO₂ on CdS(000-1)", "family": "semiconductors under one contact", "design": {"semiconductor": "CdS", "face": "(000-1)", "contact": "PdCoO2"}, "name": "PdCoO₂ on CdS(000-1)", "semiconductor": "CdS", "semiconductor_face": "(000-1)", "contact": "PdCoO2", "contact_structure": "delafossite", "contact_space_group": "R-3m", "spin": "none, so any magnetic order is left out", "terminating_element": null, "segregated_element": null, "method": "Periodic cells of alternating semiconductor and contact, each with two interfaces and its own orientation of the contact, which takes the strain. The learned potential PET-MAD chose each cell's endings and arrangement. Our DFT code then relaxed all but the semiconductor's middle in r²SCAN (PAW, 480 eV). A barrier joins r²SCAN's Fermi level to the bulk's HSE06 band edges through the electrostatic potential in that middle, with spin–orbit coupling in the valence edge. It is the named face's, and the interface energy is the mean of that face's and the opposite one's. The interface energy is against the bulk semiconductor and the strained contact, whose strain energy is the learned potential's, at the chemical potentials given, which are in the middle of any range that is left free, and against the pure element for any added atoms. That with no reservoir has each cell at the potentials that favour it least, of those that the two crystals allow. A relaxation has settled once its forces are under 0.12 eV/Å and the next step promises under 0.03 eV, or once they are under 0.35 eV/Å and two steps have gained under 0.03 eV.", "check_against_measurements": {"summary": "The calculated electron barriers were compared with 84 published values, for cleanly laid metals and a few silicides on 16 semiconductors, and their difference between two semiconductors under one contact was 0.42 eV off (root mean square), or 0.38 eV without two partly finished cases. Diamond, SiC, GaN and ZnO were then set aside, as their barriers had been 0.6 to 1.2 eV off in separate checks of changing the contact, and on the other eleven it was 0.30 eV off, against 0.58 eV for predicting none, with barriers that were 0.16 eV too low on average, and nearly 0.4 eV on ZnS, ZnTe and CdTe. The difference between two contacts on one III–V crystal was worse than predicting none, and so was that between two nitrides or other such compounds on Si or Ge. On Ge, counting a later comparison, six of the seven contacts that were calculated under 0.35 eV measure 0.49 to 0.60. The ordered alloys, InAs, GaSb, AlSb, AlP, BP, BAs, BeTe, CdSe, the polar faces of CdS, compound contacts on any of these but Si and Ge, hole barriers, interface energies and the effect of changing the face are unchecked.", "properties": {"electron barrier": {"bar": "missed, with an error in a change of 0.42 eV, against a bar of 0.40 and 1.50 for predicting no change, once two partly finished cases are counted", "least_change_taken_as_resolved": "0.45 eV"}}, "failed": {"a barrier's change between two contacts on one III–V crystal": "an error in a change of 0.22 eV, against a bar of 0.40 and 0.17 for predicting no change", "a barrier's change between two nitrides or other such compounds on Si or Ge": "an error in a change of 0.36 eV, against a bar of 0.40 and 0.26 for predicting no change"}}, "notes": ["on this polar face the barrier is rough, as the potential's slope in the semiconductor's middle is followed in a straight line to the face", "every interface is clean and at 0 K; the search lets the outer 3 to 4 Å of each crystal mix, which for a reactive metal can take up most or all of the contact, as that may be only 11 Å thick", "the search is short and can miss the lowest arrangement, and the barriers have no image lowering or band bending", "the k-mesh is shifted to leave out the zone's centre, so states at a band's very edge aren't sampled; a negative barrier means that the Fermi level lies in the band, and its size is rough", "VASP supplied the band edges' small steps from the k-mesh to the true extrema, and the spin–orbit shift", "the search could add or remove outer atoms, so the element that meets the contact needn't be the one that usually ends this face"], "caution": "Some of these results are doubtful; see the notes after them.", "electron_barrier_eV": -0.1, "hole_barrier_eV": 2.26, "hse06_band_gap_eV": 2.16, "interface_energy_J_per_m2": -1.26, "interface_energy_with_no_reservoir_J_per_m2": 0.9, "values_are": "means over the cells", "cells_without_a_result": 0, "barrier_standard_error_eV": 0.14, "barrier_standard_error_is": "from the 0.14 eV by which such a contact's cells usually scatter", "chemical_potentials_against_the_elements_eV": {"Cd": -0.81, "S": -0.81, "Pd": -1.44, "Co": -1.44, "O": -0.72}, "cells": [{"contact_face": "(0001)", "contact_strains_percent": [-1.6, -1.6], "area_angstrom2": 60.2, "formula": "Cd32Co27O54Pd18S28", "electron_barrier_eV": -0.1, "hole_barrier_eV": 2.26, "interface_energy_J_per_m2": -1.26, "rough_electron_barrier_at_the_opposite_face_eV": 1.03, "k_mesh": [4, 4, 1], "largest_force_eV_per_angstrom": 0.069, "relaxation_settled": true, "thickest_mixed_layer_angstrom": 0.0, "contact_atoms": 99, "contact_atoms_over_3.6_angstrom_from_the_semiconductors": 61, "structure_from_the_learned_potential": {"lattice_angstrom": [[8.341, 0.0, 0.0], [4.17, 7.223, 0.0], [-4.56, -1.041, 40.918]], "species": ["O", "O", "O", "O", "O", "O", "O", "O", "O", "Co", "Co", "Co", "Co", "Co", "Co", "Co", "Co", "Co", "O", "O", "O", "O", "O", "O", "O", "O", "O", "Cd", "Cd", "Cd", "Cd", "Cd", "S", "S", "S", "S", "Cd", "Cd", "Cd", "Cd", "S", "S", "S", "S", "Cd", "Cd", "Cd", "Cd", "S", "S", "S", "S", "Cd", "Cd", "Cd", "Cd", "S", "S", "S", "S", "Cd", "Cd", "Cd", "Cd", "S", "S", "S", "S", "Cd", "Cd", "Cd", "Cd", "S", "S", "S", "S", "Cd", "Cd", "Cd", "Cd", "S", "S", "S", "S", "Cd", "Cd", "Cd", "O", "O", "O", "O", "O", "O", "O", "O", "O", "Co", "Co", "Co", "Co", "Co", "Co", "Co", "Co", "Co", "O", "O", "O", "O", "O", "O", "O", "O", "O", "Pd", "Pd", "Pd", "Pd", "Pd", "Pd", "Pd", "Pd", "Pd", "O", "O", "O", "O", "O", "O", "O", "O", "O", "Co", "Co", "Co", "Co", "Co", "Co", "Co", "Co", "Co", "O", "O", "O", "O", "O", "O", "O", "O", "O", "Pd", "Pd", "Pd", "Pd", "Pd", "Pd", "Pd", "Pd", "Pd"], "cartesian_positions_angstrom": [[10.429, 6.028, -16.454], [4.856, 1.216, -16.42], [4.877, 6.037, -16.421], [9.04, 3.608, -16.42], [7.666, 1.216, -16.416], [7.635, 6.042, -16.416], [6.258, 3.62, -16.416], [3.472, 3.603, -16.416], [2.087, 1.213, -16.377], [6.256, 0.405, -15.477], [9.042, 5.227, -15.478], [3.473, 5.228, -15.478], [7.649, 2.818, -15.449], [4.867, 2.815, -15.449], [6.255, 5.227, -15.449], [0.692, 0.401, -15.417], [3.487, 0.41, -15.418], [2.082, 2.827, -15.418], [9.075, 6.799, -14.483], [11.772, 6.813, -14.483], [10.437, 4.472, -14.484], [6.272, 1.997, -14.465], [7.658, 4.445, -14.466], [4.845, 4.42, -14.466], [6.282, 6.83, -14.399], [9.026, 1.996, -14.399], [3.466, 2.036, -14.399], [10.432, 6.035, -12.655], [7.398, 1.862, -12.549], [2.089, 1.218, -12.567], [4.164, 3.525, -12.549], [7.233, 5.494, -12.552], [4.257, 7.083, -11.462], [10.258, 3.632, -11.461], [4.272, 0.166, -11.462], [6.264, 3.632, -11.244], [8.34, 0.042, -8.926], [2.119, 3.604, -8.925], [8.314, 7.214, -8.927], [6.259, 3.62, -8.66], [2.086, 1.212, -8.064], [4.148, 4.855, -8.048], [6.241, 1.175, -8.047], [8.383, 4.83, -8.049], [6.256, 1.204, -5.5], [8.341, 4.816, -5.5], [2.085, 1.204, -5.5], [4.17, 4.816, -5.5], [0.0, 0.0, -4.666], [10.426, 3.612, -4.666], [8.341, 7.223, -4.666], [6.256, 3.612, -4.666], [0.0, 0.0, -2.112], [10.426, 3.612, -2.112], [8.341, 7.223, -2.112], [6.256, 3.612, -2.112], [6.256, 1.204, -1.277], [8.341, 4.816, -1.277], [2.085, 1.204, -1.277], [4.17, 4.816, -1.277], [6.256, 1.204, 1.277], [8.341, 4.816, 1.277], [2.085, 1.204, 1.277], [4.17, 4.816, 1.277], [0.0, 0.0, 2.112], [10.426, 3.612, 2.112], [8.341, 7.223, 2.112], [6.256, 3.612, 2.112], [0.0, 0.0, 4.666], [10.426, 3.612, 4.666], [8.341, 7.223, 4.666], [6.256, 3.612, 4.666], [6.256, 1.204, 5.5], [8.341, 4.816, 5.5], [2.085, 1.204, 5.5], [4.17, 4.816, 5.5], [2.001, 1.149, 7.997], [4.102, 4.693, 8.023], [6.112, 1.206, 8.024], [8.477, 4.893, 8.025], [12.358, 7.137, 8.801], [6.337, 3.66, 8.784], [4.092, 0.068, 9.072], [2.109, 3.504, 9.067], [3.111, 1.805, 10.933], [3.095, 6.608, 11.0], [7.207, 4.164, 11.011], [1.731, 1.003, 12.579], [8.618, 3.413, 12.588], [7.262, 5.761, 12.587], [3.103, 3.364, 12.604], [4.461, 1.011, 12.604], [4.468, 5.808, 12.608], [5.882, 3.399, 12.634], [7.261, 0.97, 12.609], [10.085, 5.827, 12.583], [3.098, 4.993, 13.6], [10.04, 7.415, 13.6], [1.699, 2.593, 13.585], [7.263, 7.403, 13.585], [8.66, 5.003, 13.589], [5.869, 5.001, 13.609], [7.262, 2.587, 13.61], [4.482, 2.591, 13.612], [4.491, 7.411, 13.593], [3.084, 1.784, 14.564], [10.044, 4.196, 14.565], [8.653, 6.604, 14.565], [11.438, 6.607, 14.567], [4.482, 4.198, 14.583], [7.273, 4.202, 14.57], [5.874, 1.786, 14.585], [5.878, 6.609, 14.568], [8.659, 1.79, 14.569], [5.873, 1.783, 16.57], [8.654, 6.601, 16.558], [7.267, 4.194, 16.562], [3.089, 1.782, 16.56], [5.874, 6.602, 16.558], [4.482, 4.193, 16.567], [8.654, 1.785, 16.56], [11.434, 6.602, 16.562], [10.043, 4.193, 16.558], [5.871, 1.781, 18.568], [8.654, 6.6, 18.562], [7.262, 4.189, 18.559], [3.093, 1.782, 18.56], [5.87, 6.599, 18.559], [4.481, 4.189, 18.564], [8.65, 1.781, 18.562], [11.429, 6.599, 18.563], [10.042, 4.192, 18.561], [7.26, 0.979, 19.541], [10.04, 5.796, 19.539], [8.651, 3.387, 19.535], [4.481, 0.979, 19.54], [7.261, 5.796, 19.532], [5.871, 3.387, 19.536], [1.7, 0.979, 19.535], [4.48, 5.796, 19.534], [3.09, 3.387, 19.536], [4.483, 7.4, 20.509], [3.092, 4.992, 20.511], [1.701, 2.585, 20.51], [10.042, 7.4, 20.523], [8.65, 4.993, 20.509], [7.263, 2.587, 20.512], [7.261, 7.4, 20.51], [5.872, 4.994, 20.5], [4.482, 2.586, 20.511], [4.482, 2.577, 22.508], [7.268, 7.398, 22.509], [5.87, 4.99, 22.488], [1.7, 2.582, 22.507], [4.475, 7.398, 22.508], [3.085, 4.995, 22.509], [7.258, 2.574, 22.509], [10.04, 7.397, 22.531], [8.654, 4.993, 22.508]]}, "structure_relaxed_in_r2scan": {"lattice_angstrom": [[8.341, 0.0, 0.0], [4.17, 7.223, 0.0], [-4.557, -1.033, 40.963]], "species": ["O", "O", "O", "O", "O", "O", "O", "O", "O", "Co", "Co", "Co", "Co", "Co", "Co", "Co", "Co", "Co", "O", "O", "O", "O", "O", "O", "O", "O", "O", "Cd", "Cd", "Cd", "Cd", "Cd", "S", "S", "S", "S", "Cd", "Cd", "Cd", "Cd", "S", "S", "S", "S", "Cd", "Cd", "Cd", "Cd", "S", "S", "S", "S", "Cd", "Cd", "Cd", "Cd", "S", "S", "S", "S", "Cd", "Cd", "Cd", "Cd", "S", "S", "S", "S", "Cd", "Cd", "Cd", "Cd", "S", "S", "S", "S", "Cd", "Cd", "Cd", "Cd", "S", "S", "S", "S", "Cd", "Cd", "Cd", "O", "O", "O", "O", "O", "O", "O", "O", "O", "Co", "Co", "Co", "Co", "Co", "Co", "Co", "Co", "Co", "O", "O", "O", "O", "O", "O", "O", "O", "O", "Pd", "Pd", "Pd", "Pd", "Pd", "Pd", "Pd", "Pd", "Pd", "O", "O", "O", "O", "O", "O", "O", "O", "O", "Co", "Co", "Co", "Co", "Co", "Co", "Co", "Co", "Co", "O", "O", "O", "O", "O", "O", "O", "O", "O", "Pd", "Pd", "Pd", "Pd", "Pd", "Pd", "Pd", "Pd", "Pd"], "cartesian_positions_angstrom": [[10.427, 6.024, -16.464], [4.851, 1.214, -16.426], [4.879, 6.035, -16.427], [9.04, 3.601, -16.426], [7.665, 1.212, -16.425], [7.635, 6.039, -16.425], [6.257, 3.617, -16.425], [3.47, 3.599, -16.425], [2.087, 1.209, -16.383], [6.254, 0.4, -15.485], [9.043, 5.223, -15.485], [3.472, 5.226, -15.485], [7.647, 2.812, -15.455], [4.865, 2.814, -15.454], [6.257, 5.223, -15.454], [0.69, 0.397, -15.425], [3.487, 0.405, -15.424], [2.081, 2.824, -15.424], [9.073, 6.789, -14.473], [11.767, 6.814, -14.474], [10.441, 4.47, -14.473], [6.267, 1.993, -14.46], [7.658, 4.437, -14.46], [4.846, 4.42, -14.46], [6.283, 6.83, -14.389], [9.026, 1.988, -14.39], [3.461, 2.033, -14.388], [10.432, 6.028, -12.663], [7.417, 1.861, -12.572], [2.086, 1.208, -12.566], [4.15, 3.496, -12.571], [7.214, 5.504, -12.572], [4.257, 7.07, -11.453], [10.238, 3.624, -11.454], [4.274, 0.169, -11.453], [6.257, 3.622, -11.261], [8.343, 0.04, -8.935], [2.118, 3.602, -8.938], [8.318, 7.214, -8.937], [6.261, 3.62, -8.707], [2.087, 1.209, -8.044], [4.152, 4.849, -8.033], [6.244, 1.179, -8.032], [8.38, 4.827, -8.033], [6.256, 1.204, -5.5], [8.341, 4.816, -5.5], [2.085, 1.204, -5.5], [4.17, 4.816, -5.5], [0.0, 0.0, -4.666], [10.426, 3.612, -4.666], [8.341, 7.223, -4.666], [6.256, 3.612, -4.666], [0.0, 0.0, -2.112], [10.426, 3.612, -2.112], [8.341, 7.223, -2.112], [6.256, 3.612, -2.112], [6.256, 1.204, -1.277], [8.341, 4.816, -1.277], [2.085, 1.204, -1.277], [4.17, 4.816, -1.277], [6.256, 1.204, 1.277], [8.341, 4.816, 1.277], [2.085, 1.204, 1.277], [4.17, 4.816, 1.277], [0.0, 0.0, 2.112], [10.426, 3.612, 2.112], [8.341, 7.223, 2.112], [6.256, 3.612, 2.112], [0.0, 0.0, 4.666], [10.426, 3.612, 4.666], [8.341, 7.223, 4.666], [6.256, 3.612, 4.666], [6.256, 1.204, 5.5], [8.341, 4.816, 5.5], [2.085, 1.204, 5.5], [4.17, 4.816, 5.5], [1.994, 1.149, 8.006], [4.107, 4.692, 8.04], [6.116, 1.21, 8.04], [8.475, 4.892, 8.036], [12.36, 7.136, 8.786], [6.339, 3.66, 8.773], [4.087, 0.069, 9.05], [2.104, 3.502, 9.048], [3.12, 1.804, 10.957], [3.106, 6.612, 11.01], [7.208, 4.163, 11.018], [1.731, 1.001, 12.573], [8.617, 3.41, 12.582], [7.26, 5.76, 12.582], [3.104, 3.362, 12.597], [4.462, 1.01, 12.597], [4.467, 5.804, 12.599], [5.879, 3.396, 12.625], [7.258, 0.97, 12.599], [10.083, 5.823, 12.575], [3.097, 4.994, 13.6], [10.042, 7.411, 13.6], [1.702, 2.592, 13.586], [7.264, 7.404, 13.586], [8.657, 5.0, 13.59], [5.869, 4.998, 13.61], [7.261, 2.587, 13.61], [4.482, 2.589, 13.616], [4.49, 7.41, 13.594], [3.081, 1.781, 14.568], [10.042, 4.195, 14.564], [8.652, 6.601, 14.564], [11.437, 6.605, 14.568], [4.479, 4.197, 14.584], [7.27, 4.199, 14.573], [5.873, 1.783, 14.585], [5.876, 6.607, 14.565], [8.659, 1.788, 14.566], [5.872, 1.783, 16.576], [8.653, 6.6, 16.564], [7.265, 4.194, 16.568], [3.088, 1.783, 16.567], [5.872, 6.603, 16.563], [4.48, 4.193, 16.573], [8.654, 1.784, 16.565], [11.433, 6.602, 16.567], [10.042, 4.194, 16.563], [5.871, 1.781, 18.58], [8.654, 6.6, 18.574], [7.261, 4.189, 18.573], [3.092, 1.783, 18.574], [5.871, 6.599, 18.57], [4.48, 4.19, 18.576], [8.65, 1.782, 18.573], [11.429, 6.6, 18.576], [10.042, 4.192, 18.573], [7.261, 0.98, 19.555], [10.041, 5.796, 19.554], [8.651, 3.388, 19.55], [4.481, 0.98, 19.556], [7.262, 5.796, 19.547], [5.871, 3.387, 19.551], [1.7, 0.98, 19.55], [4.48, 5.796, 19.549], [3.091, 3.388, 19.552], [4.482, 7.401, 20.528], [3.092, 4.993, 20.53], [1.7, 2.585, 20.528], [10.041, 7.4, 20.54], [8.65, 4.992, 20.528], [7.262, 2.586, 20.53], [7.259, 7.4, 20.528], [5.871, 4.994, 20.519], [4.48, 2.586, 20.53], [4.482, 2.578, 22.538], [7.268, 7.4, 22.536], [5.87, 4.993, 22.517], [1.7, 2.585, 22.534], [4.474, 7.403, 22.536], [3.086, 4.999, 22.537], [7.259, 2.576, 22.537], [10.041, 7.4, 22.559], [8.655, 4.996, 22.536]]}}], "notes_on_the_results": {"notes": ["at electron barriers under 0.18 eV the Fermi level is inside r²SCAN's own conduction band, whose electrons may hold the barrier up", "a negative interface energy may mean that the two crystals gain by reacting, or may come from where a free chemical potential was put in its range. The barrier is that of the arrangements found, and another search could give a different one", "the search could add or remove atoms at the chemical potentials given, as if from a reservoir, and the interface energy includes what that gained; had the two crystals been their only source, with pure elements left over, the same cells would give 0.90 J/m², or less if those elements reacted in turn", "the calculated gap is 0.2 to 0.4 eV narrower than the measured one"]}, "run_times": ["structure search with the learned potential PET-MAD, 2 runs (122 to 159 atoms): 604 to 637 s each on 16 vCPUs (AMD EPYC).", "r²SCAN relaxation in our DFT code (159 atoms): 243 s on 16 vCPUs (AMD EPYC).", "r²SCAN single point in our DFT code (159 atoms): 884 s on 16 vCPUs (AMD EPYC)."]}